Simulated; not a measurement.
{"formula": "Ba2ZnSb2", "space_group": "Ibam", "property": "barrier to an atom's migration", "of": {"atom": "Sb", "mechanism": "interstitial", "path": "the easiest that leads in all three directions"}, "method": {"name": "r²SCAN+rVV10 in a supercell, on paths from nudged elastic bands in the learned potential PET-MAD", "program": "The DFT code, with UPET 0.3.1 and ASE 3.30 for the paths", "known_error": "For insulators' own interstitials we have compared only four barriers with measurements, and plain r²SCAN was 0.2 to 0.4 eV too low for F in three fluorites, and 0.06 for Ag in AgBr."}, "notes": ["The barrier is the least energy, above the lowest form of one isolated interstitial, at which the hops that were found join into one network in three directions. The energy to make the interstitial, its binding to other defects, and zero-point motion are left out.", "The supercell has 80 atoms and repeats every 14.4 Å, with the crystal's lattice held. The supercell is neutral, but its interstitial may pass charge to the crystal's bands, and a real one may be charged.", "The potential's own figures and the hops' lengths come from structures that the learned potential PET-MAD relaxed and DFT didn't. The potential was trained on r²SCAN.", "For such a defect a potential can be much farther from DFT than for a simple ion in a salt.", "The search follows a limited number of forms and hops, and can miss a lower path.", "Fixed settings of the search for hops, unless a run says otherwise: BFGS relaxes the defect's forms to 0.015 eV/Å or for 150 steps, whichever comes first. Each hop is first relaxed halfway along, in up to 5 of the roomiest ways past the atoms in between. Only hops that may bear on a barrier, and a few more, get a band, by one of those ways. Another way gets one only if its middle lies below that band's top, so a lower way can be missed. A band starts with 5 to 9 images between its ends, and has springs of 1 eV/Å² and the improved tangent. FIRE moves it to 0.3 eV/Å or for 25 steps, and then, with its top image climbing and looser limits for the others, to 0.04 eV/Å or for 80 steps. A band that passes a resting place is split there. A top image that hasn't settled is then moved on its own, by BFGS. A hop is given up if its ends relax to other places, if over 0.12 eV/Å is left on its top image, or if an atom jumps over 2.2 Å between images. In a larger cell BFGS relaxes each form and saddle to 0.01 eV/Å or for 110 steps, with a saddle kept from moving along its unstable mode, or along its band if none is found. It counts as lost there if its fastest atom's distance to one of its 4 nearest neighbours changes by over 0.3 Å. Any band still running 120 minutes into the search is stopped, and so is any relaxation at 180 minutes.", "Fixed settings of the denser bands in PET-MAD: up to 12 hops that still have no saddle, and may decide the easiest path or the barrier that was asked for, get such bands from two starts, and keep the lower. Those have 7 to 35 images between their ends, whatever number the run has set, and springs of 5 eV/Å². FIRE moves them whole for up to 250 steps, and only then do their top images climb, by BFGS. They are given up 220 minutes into the search, and in this potential the search's other two limits on time are 180 minutes longer than usual.", "Fixed settings of DFT's correction of a hop: it takes up to 10 quasi-Newton steps, which start from the potential's force constants and move no atom over 0.2 Å. They end once the next is predicted to change the energy by under 0.02 eV, or 0.06 after the last that is allowed, and that change is added. A saddle whose first forces reach 0.15 eV/Å (rms) is also tested by a step off it, if any step is left.", "The values leave out spin–orbit coupling.", "The remaining notes are on the crystal's structure and ground state.", "Without spin–orbit coupling, a narrow gap in r²SCAN+rVV10 of a compound of Sb, Te, Hg or Tl can be too wide as well as too narrow.", "With spin–orbit coupling a gap in r²SCAN+rVV10 is usually too narrow, so it needn't be nearer the real one than the gap without."], "caution": "Some of these results are doubtful; see the notes after them.", "values": {"barrier_in_all_three_directions_eV": 0.91, "hops_calculated_in_DFT": [{"between": "form A and form C", "atoms_move_in_step": false, "atoms_move_by_Å": [3.92, 2.86], "saddle_above_the_lowest_form_eV": 0.91}, {"between": "form A and form A", "length_Å": 3.94, "saddle_above_the_lowest_form_eV": 0.92}], "neighbours_of_the_atom_that_moves_farthest": {"at_the_limiting_saddle": "2 Sb at 2.79 to 3.12 Å and 2 Ba at 3.13 to 3.18 Å", "nearest_other_atom_there": "Ba at 3.81 Å"}, "by_the_learned_potential_alone": {"barrier_in_all_three_directions_without_size_correction_eV": 0.91, "energies_along_the_limiting_hop_without_size_correction_eV": [0.0, 0.44, 0.82, 0.34, 0.74, 0.91, 0.59, 0.14, 0.15, 0.41, 0.55, 0.32, 0.39, 0.47, 0.46, 0.42], "limiting_hop_bows_by_Å": 3.1}}, "structure": {"cell": {"a": 7.197, "b": 14.161, "c": 6.966}, "sites": [["Ba", "8j", 0.2038, 0.3632, 0], ["Zn", "4a", 0, 0, 0.25], ["Sb", "8j", 0.2054, 0.1104, 0]], "relaxed_in": "r²SCAN+rVV10", "starting_structure": "a measured one from the Crystallography Open Database"}, "ground_state": {"method": "r²SCAN+rVV10", "program": "dft", "energy_above_hull_meV_per_atom": 0, "magnetic_order": "none"}, "notes_on_the_results": {"notes": ["As the potential relaxes it in this supercell, without DFT, the interstitial can rest in several forms. Form A is at (0.50, 0.31, 0.25), with 2 Sb at 2.85 Å and 1 Zn at 2.85 Å. Form B, which is 0.21 eV higher, is at (0.38, 0.00, 0.25), with 1 Zn at 2.84 Å, 2 Sb at 2.88 Å and 4 Ba at 3.22 to 3.50 Å. Form C, which is 0.41 eV higher, is at (0.00, 0.50, 0.16), with 2 Sb at 2.86 Å and 4 Ba at 3.23 to 3.43 Å.", "The path passes a resting place that DFT didn't calculate, and that the potential, on a structure that it alone relaxed, puts within 0.14 eV of the lowest form. If DFT had it lower than that form, the barrier would be higher by the difference. The path also needs 2 other kinds of hop, with lower saddles, which this calculation left to the potential. As the potential relaxes it, the path of the 0.91 eV hop bows 3.1 Å, so there may be other ways between its ends, which weren't followed.", "The barrier isn't corrected for the strain between the defect and its periodic copies, which is often worth 0.1 eV. The potential's correction, from a cell of 320 atoms (24.5 Å), wasn't applied, since not every form and saddle could be followed into that cell.", "In the potential, and before any correction for the cell's size, the limiting hop has a resting place on the way, 0.58 eV below the saddle.", "The supercell's net moment is 1.0 μB with the interstitial at rest, and 1.0 at the saddle. Each was started from one pattern of spins, and other states of the spins or orbitals, which weren't searched, could shift the barrier.", "On the potential's interstitial and saddle, r²SCAN+rVV10 found forces of 0.08 eV/Å (rms). Relaxing them in r²SCAN+rVV10 moved atoms by up to 0.34 Å. That took 2 steps for the interstitial and 5 steps for the saddle.", "Of 40 candidate hops, the potential has a finished band for 28. The search dropped 7 of the 40 beforehand, for lying over about 5 eV halfway or for sliding to another resting place. With no correction for the cell's size, it has the limiting hop's top at 0.91 eV. The lowest hops that this calculation left to the potential are one from form B to form C, of 1.08 Å in the ac plane, with its top at 0.44 eV; one from form B to form B, of 1.72 Å along a, at 0.45 eV; one from form A to form B, in which 2 atoms move together, by 2.65 and 2.55 Å, at 0.53 eV. Those with no finished band include one from form A to form B, in which 2 atoms move, by 2.65 and 2.55 Å, whose roughly relaxed middle lies at 1.36 eV.", "The easiest path, which crosses the crystal along c, takes 0.50 eV with a size correction, by a calculation that rests partly on structures which only the potential relaxed.", "In the supercell the potential has 0.64 eV for the saddle that limits its own easiest path, and on the same structures, with no atom moved, a second potential, PET-OMat, has 0.36 eV."]}, "run_times": {"this_property": ["The learned potential PET-MAD, relaxations and nudged elastic bands for an interstitial's hops, then single points of the smaller cell in PET-OMat (81 atoms, at least 28 paths, minima and saddles relaxed again with 321 atoms): 94 min on 16 vCPUs (AMD EPYC).", "The learned potential PET-MAD, finite-difference Hessian to precondition DFT's steps, 3 runs (81 atoms): 51 to 55 s each on 4 vCPUs (Intel Xeon), summing to 2.7 min.", "r²SCAN+rVV10 single point, 12 runs (81 atoms, 3 k-points, spin-polarised): 35 to 90 s each on 16 vCPUs, summing to 12 min.", "Together these used 28 vCPU-hours."]}}